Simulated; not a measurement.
{"formula": "Cs2BeHfTe4", "space_group": "Fddd", "property": "orbital make-up of the electronic states", "method": {"name": "r²SCAN+rVV10, with Löwdin's projections of the states", "program": "our DFT code", "known_error": "In our tests on 61 crystals, our DFT code and VASP agreed within 0.05 eV on a centre and 1 point on a share nine times in ten, but another choice of orbitals often changes a share by 10 to 60% of itself, and typically moves a centre by 0.1 eV, or by 0.3 for an early metal's d and 0.7 for a metal's p."}, "notes": ["Our DFT code projects the states on free atoms' orbitals, made orthogonal by Löwdin's method, and our own script averages over energy, so counts and shares are approximate.", "A shell's centre is the mean energy of the middle 80% of its filled states, over all its element's atoms, and its marks are the means around their 10% and 90% points. Its count includes its share of the bonds, so a formally empty shell has one too.", "Energies are from the valence-band top, and states are counted down to −17 eV. A shell may have gaps between its marks, so its centre is a mean and needn't be a level. Weight in a distant band can pull a mark far out, and the centre too.", "The shares of the highest filled and the lowest empty state are means over any states that are degenerate with them. Those within 0.3 eV can differ, since a flatter band nearby can outweigh that state.", "The rest of the states lies in shells that aren't named, such as most elements' outer s, or in no orbital, as between the atoms. Most metals' empty p shells aren't projected on, so their neighbours' counts and shares take in part of that weight.", "The empty d shell of Cs isn't projected on, so the other atoms' shares take in part of that weight.", "These states are calculated without spin–orbit coupling, which would split Cs 5p, Hf 5d and Te 5p.", "The remaining notes are on the crystal's structure and ground state.", "The gap in r²SCAN+rVV10 is typically 20 to 30% too narrow, by our tests."], "structure": {"origin_choice": 2, "cell": {"a": 6.284, "b": 15.083, "c": 27.156}, "sites": [["Cs", "16g", 0.125, 0.125, 0.4468], ["Be", "8a", 0.125, 0.125, 0.125], ["Hf", "8b", 0.125, 0.125, 0.625], ["Te", "32h", 0.1026, 0.2778, 0.3207]], "relaxed_in": "r²SCAN+rVV10", "starting_structure": "a calculated one from the Alexandria database"}, "values": {"filled_shells": {"Cs 5p": {"electrons_per_atom": 6.0, "centre_eV": -8.53, "lower_mark_eV": -8.6, "upper_mark_eV": -8.4}, "Hf 5d": {"electrons_per_atom": 2.9, "centre_eV": null, "lower_mark_eV": null, "upper_mark_eV": -1.1}, "Te 5s": {"electrons_per_atom": 1.7, "centre_eV": -10.37, "lower_mark_eV": -11.0, "upper_mark_eV": -7.7}, "Te 5p": {"electrons_per_atom": 4.6, "centre_eV": -1.75, "lower_mark_eV": -3.4, "upper_mark_eV": -0.6}}, "shares_within_0.3_eV_of_the_valence_band_top_percent": {"Te 5p": 95, "Hf 5d": 2, "the rest": 2}, "shares_within_0.3_eV_of_the_conduction_band_bottom_percent": {"Hf 5d": 52, "Te 5p": 22, "the rest": 25}, "shares_of_the_highest_filled_state_percent": {"Te 5p": 97, "Hf 5d": 1, "the rest": 2}, "shares_of_the_lowest_empty_state_percent": {"Hf 5d": 65, "Te 5p": 16, "the rest": 18}}, "ground_state": {"method": "r²SCAN+rVV10", "program": "our DFT code", "energy_above_hull_meV_per_atom": 32, "magnetic_order": "none"}, "notes_on_the_results": {"notes": ["Part of Hf 5d lies far down, among the s bands, which pull its lower mark down to −7.4 eV, and can pull its centre too, which comes out at −2.08 eV, so neither is given as a value.", "The highest energy at which Cs 5p holds most of the states is −8.39 eV, and the next band begins 4.10 eV above that."]}, "run_times": {"this_property": ["Our DFT code, r²SCAN+rVV10 single point with density of states (16 atoms, 5×5×5 k-mesh, 10×10×10 k-mesh for the density of states): 1.7 min on 16 vCPUs (Intel Xeon)."]}}